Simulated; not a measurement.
{"formula": "Li2BaSi", "space_group": "Pmmn", "property": "relaxed structure and formation energy", "method": {"name": "r²SCAN", "program": "dft", "known_error": "On alloys and other crystals with few anions or none in our tests, it missed measured formation enthalpies by 0.05 eV per atom and volumes by 1.5% on average. Its competing phases and elements may have used one too. Put on one zero, their energies agreed within 0.13 meV per atom in nine of ten, but about one magnetic run in fifty ended in another state."}, "notes": ["The hull is built from a list of measured and predicted phases of these elements, in the same method. Most of those were relaxed by a learned potential and then loosely by DFT, which in a few left the potential's cell as it was.", "The formation energy is relative to bcc Li, bcc Ba and diamond Si."], "caution": "Some of these results are doubtful; see the notes after them.", "structure": {"origin_choice": 2, "cell": {"a": 4.665, "b": 6.731, "c": 6.305}, "sites": [["Li", "4e", 0.25, 0.0501, 0.0887], ["Ba", "2a", 0.25, 0.25, 0.5956], ["Si", "2b", 0.25, 0.75, 0.8085]], "relaxed_in": "r²SCAN", "before_relaxation": {"source": "a measured one from the Crystallography Open Database", "space_group": "Pmmn", "origin_choice": 2, "cell": {"a": 4.74, "b": 6.75, "c": 6.25}, "sites": [["Li", "4e", 0.25, 0, 0.098], ["Ba", "2a", 0.25, 0.25, 0.598], ["Si", "2b", 0.25, 0.75, 0.802]]}}, "values": {"formation_energy_eV_per_atom": -0.34, "energy_above_hull_meV_per_atom": 0, "cohesive_energy_eV_per_atom": 2.81, "band_gap_eV": 0.0, "states_at_fermi_level_per_eV_per_atom": 0.08, "unenhanced_sommerfeld_coefficient_mJ_per_K2_per_mol_of_atoms": 0.19, "density_g_per_cm3": 3.01, "volume_Å3_per_atom": 24.75, "magnetic_order": "none", "dimensions_of_bonding": 3, "is_polar": false, "nearest_neighbours_Å": {"Li–Li": 2.67, "Li–Si": 2.68, "Li–Ba": 3.39}, "neighbours": {"Li": "3 Li (2 at 2.67 and 1 at 2.69 Å), 3 Si (1 at 2.68 and 2 at 2.77 Å) and 4 Ba (1 at 3.39, 1 at 3.47 and 2 at 3.67 Å)", "Ba": "8 Li (2 at 3.39, 2 at 3.47 and 4 at 3.67 Å), 4 Si (2 at 3.45 and 2 at 3.62 Å) and 4 Ba at 4.27 Å", "Si": "6 Li (2 at 2.68 and 4 at 2.77 Å) and 4 Ba (2 at 3.45 and 2 at 3.62 Å)"}, "lowest_mixture_of_other_formulas": [{"formula": "Li21Si5", "space_group": "F-43m", "share_of_atoms": 0.615, "formation_energy_eV_per_atom": -0.238, "structure_is_from": "the Materials Project"}, {"formula": "Ba2Si", "space_group": "Pnma", "share_of_atoms": 0.365, "formation_energy_eV_per_atom": -0.448, "structure_is_from": "the Materials Project"}, {"formula": "LiBa2Si3", "space_group": "Fddd", "share_of_atoms": 0.02, "formation_energy_eV_per_atom": -0.52, "structure_is_from": "the Materials Project"}], "energy_above_that_mixture_meV_per_atom": -19}, "measured": ["Measured at an unlisted temperature: a = 4.740 Å, b = 6.750 Å and c = 6.250 Å (Zeitschrift für Naturforschung B 22, 1081, 1967; COD 7221325). The relaxed volume is 1.0% smaller. In the measured cell, the relaxed fractional coordinates put every atom within 0.35 Å of its measured place.", "Measured: density 2.99 g/cm³ (X-ray density).", "Measured: density 2.95 g/cm³ (experimental).", "Measured: volume 25.00 Å³/atom (diffraction)."], "notes_on_the_results": {"notes": ["DFT reaches this structure both by itself and after a learned potential has taken the relaxation's first steps. No distortion of lower symmetry was looked for, except any that an order of spins or orbitals brings, so the crystal may be unstable against one.", "The states at the Fermi level are averaged over about 0.1 eV. Its bands overlap so little that this average may be what gives it most of them, so they and the Sommerfeld coefficient are only rough.", "Learned potentials relaxed some other structures of this formula and put them higher, and DFT didn't calculate them. The nearest are in space groups Fm-3m and P-43m, and are estimated to lie about 115 and 145 meV per atom higher.", "The relaxed crystal is itself among the listed phases, one from the Materials Project, and the Materials Project or the COD lists a sample in its space group.", "No moments survive from a start with parallel spins.", "It has no gap, as the valence and conduction bands overlap, by at least 0.16 eV.", "Its bands, in r²SCAN, touch or overlap only slightly, and that functional can close a real gap."]}, "run_times": {"relaxation_and_ground_state": ["r²SCAN single point, 5 runs (8 atoms): from 10 s (48 k-points, spin-polarised) to 16 s (160 k-points, spin-polarised, light settings) on 4 vCPUs, summing to 62 s.", "r²SCAN relaxation (8 atoms, 200 k-points, 5 steps): 6 s on 16 vCPUs (AMD EPYC).", "r²SCAN relaxation (8 atoms, 72 k-points, 6 steps): 10 s on 4 vCPUs (AMD EPYC).", "r²SCAN single point with band energies, 2 runs (8 atoms, 240 k-points): 8 s (bands at 206 k-points) and 11 s (bands at 644 k-points) on 16 vCPUs (AMD EPYC).", "r²SCAN single point with band energies (8 atoms, 240 k-points, bands at 20 k-points): 9 s on 4 vCPUs (AMD EPYC).", "Together these used 12 vCPU-minutes."]}}